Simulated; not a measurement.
{"formula": "C28H22Cl4N2Pt", "space_group": "P-1", "property": "band gap under pressure", "method": {"name": "r²SCAN+rVV10, from cells of slightly less and more volume with the shape and atoms relaxed, at 0 K", "program": "dft", "known_error": "In our tests of r²SCAN on nine mostly stiff crystals without moments, the gap's dE/d ln V was on average 1.0 eV from the measured one and its dE/dP 7 meV per GPa, though a soft crystal's error per GPa can be many times that."}, "notes": ["Its molecules, chains or layers are only weakly bound to one another, so the modulus, and any slope per GPa, is rough.", "The slopes leave out spin–orbit coupling, which can change them."], "caution": "Some of these results are doubtful; see the notes after them.", "values": {"gap_slope_with_pressure_meV_per_GPa": 4.0, "gap_slope_with_log_volume_eV": -0.04, "least_direct_gap_slope_with_log_volume_eV": -0.04, "hydrostatic_bulk_modulus_GPa": 10.1}, "structure": {"cell": {"a": 5.779, "b": 10.859, "c": 10.995, "alpha": 90.12, "beta": 99.06, "gamma": 99.72}, "sites": [["N", "2i", 0.2791, 0.0958, 0.1012], ["H", "2i", 0.0255, 0.5601, 0.7212], ["H", "2i", 0.0377, 0.3382, 0.767], ["H", "2i", 0.0851, 0.8768, 0.606], ["H", "2i", 0.099, 0.9237, 0.3867], ["H", "2i", 0.2121, 0.7785, 0.7835], ["H", "2i", 0.2202, 0.5664, 0.0861], ["H", "2i", 0.2321, 0.3454, 0.1278], ["H", "2i", 0.2817, 0.2477, 0.5981], ["H", "2i", 0.2983, 0.2972, 0.3801], ["H", "2i", 0.4136, 0.2745, 0.8633], ["H", "2i", 0.4141, 0.8615, 0.2843], ["Pt", "1a", 0, 0, 0], ["C", "2i", 0.1909, 0.5323, 0.7634], ["C", "2i", 0.1979, 0.4076, 0.7886], ["C", "2i", 0.2234, 0.8494, 0.561], ["C", "2i", 0.232, 0.8763, 0.4381], ["C", "2i", 0.3794, 0.7569, 0.7613], ["C", "2i", 0.396, 0.6218, 0.7926], ["C", "2i", 0.3926, 0.7871, 0.6266], ["C", "2i", 0.4099, 0.3717, 0.8426], ["C", "2i", 0.3854, 0.5394, 0.1293], ["C", "2i", 0.4098, 0.8416, 0.3806], ["C", "2i", 0.392, 0.4143, 0.1538], ["C", "2i", 0.4198, 0.2198, 0.5535], ["C", "2i", 0.4354, 0.1588, 0.1604], ["C", "2i", 0.4283, 0.2471, 0.4307], ["Cl", "2i", 0.1778, 0.035, 0.8241], ["Cl", "2i", 0.156, 0.8155, 0.0308]], "relaxed_in": "r²SCAN+rVV10", "starting_structure": "a measured one from the Crystallography Open Database"}, "ground_state": {"method": "r²SCAN+rVV10", "program": "dft", "energy_above_hull_meV_per_atom": 234, "band_gap_eV": 1.82, "band_gap_with_spin_orbit_eV": 1.86, "magnetic_order": "none"}, "notes_on_the_results": {"notes": ["With 2% less and more volume (steps of 0.02 in ln V), and the shape and atoms relaxed, the pressure changes by +0.22 and −0.19 GPa, which is a bulk modulus of 10.1 GPa. Each 1% of volume changes a by 0.62%, b by 0.22% and c by 0.11%, and the angles too.", "The r²SCAN+rVV10 gap changes by +1 meV when squeezed and by 0 meV when stretched, so dE/d ln V is −0.04 eV and dE/dP is 4.0 meV per GPa.", "The gap stays direct, so the least direct gap has nearly the same slope.", "A slope of under 1 eV in the volume is within the method's error, so even its sign is unsure.", "The remaining notes are on the crystal's structure and ground state.", "In our tests on crystals of molecules, so narrow a gap in r²SCAN+rVV10 was typically 25 to 40% narrower than HSE06's."]}, "run_times": {"this_property": ["r²SCAN+rVV10 relaxation in a fixed cell, 11 runs (57 atoms, 72 k-points): from 25 s (1 step) to 3.4 min (9 steps) on 16 vCPUs, summing to 22 min.", "r²SCAN+rVV10 single point with band energies, 3 runs (57 atoms, 16 k-points, bands at 20 k-points): 15 to 27 s each on 16 vCPUs (Intel Xeon), summing to 59 s.", "Together these used 6.1 vCPU-hours."]}}